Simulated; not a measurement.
{"formula": "MnHfTiO6", "space_group": "P4_2nm", "property": "band gap", "method": {"name": "HSE06, without phonons or spin–orbit coupling, but for the values that name the coupling", "program": "dft", "known_error": "In our tests on 44 magnetic insulators of 3d metals, HSE06 missed the measured gap, mostly an edge of absorption, by 0.7 eV on average, and was usually too wide."}, "notes": ["Whether the gap is direct is judged in the zone of the magnetic cell, which is twice as large as the crystal's primitive cell and folds its bands.", "That is with the moments along c, and is only an estimate, since a magnet's band edges may be other states in the two methods.", "The remaining notes are on the crystal's structure and ground state.", "r²SCAN+U can choose the wrong magnetic order, or give one to a crystal that really has none."], "values": {"band_gap_eV": 2.48, "gap_type": "direct", "least_direct_gap_eV": 2.48, "band_gap_with_spin_orbit_eV": 2.48, "sizes_of_the_largest_moments_within_atomic_spheres_μB": {"Mn": 2.64}}, "structure": {"cell": {"a": 4.616, "c": 9.071}, "sites": [["Mn", "2a", 0, 0, 0], ["Hf", "2a", 0, 0, 0.3322], ["Ti", "2a", 0, 0, 0.666], ["O", "4c", 0.1836, 0.1836, 0.8376], ["O", "4c", 0.1976, 0.1976, 0.1558], ["O", "4c", 0.2052, 0.2052, 0.5078]], "relaxed_in": "r²SCAN+U (U = 1.7 eV on Mn and 1.4 eV on Ti)", "starting_structure": "a calculated one from the Alexandria database"}, "ground_state": {"method": "r²SCAN+U", "program": "dft", "energy_above_hull_meV_per_atom": 58, "band_gap_eV": 1.41, "band_gap_with_spin_orbit_eV": 1.42, "magnetic_order": "antiferromagnetic"}, "notes_on_the_results": {"notes": ["Spin–orbit coupling doesn't change the gap in r²SCAN+U on this structure, and so is taken not to change HSE06's."]}, "run_times": {"this_property": ["HSE06 single point with band energies (36 atoms, 45 k-points, bands at 7 k-points, spin-polarised): 2.6 min on 32 vCPUs (AMD EPYC)."]}}